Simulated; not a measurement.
{"material": "amorphous Si₀.₉Sc₀.₁O₁.₉₅ on InAlAs₂", "family": "amorphous insulators on silicon, germanium and other cubic channels", "design": {"channel": "InAlAs2", "host": "Si", "guest": "Sc", "share": 0.1, "nitrogen": 0}, "what": "one periodic stack of amorphous Si₀.₉Sc₀.₁O₁.₉₅ and InAlAs₂(001), with two interfaces", "formula": "Al24In24Sc6As40O119Si49", "method": "A stack is periodic, with two abrupt interfaces on InAlAs₂(001), and has no native oxide, interlayer, hydrogen or fixed charge. Both of the channel's faces end in Al and In. The insulator has just enough extra anions to take the electrons of the faces' cut bonds. The channel is an unstrained, ordered cell of eight atoms, and not a random alloy. The insulator was melted and quenched between the faces by the learned potential PET-MAD, with every mass set to 25 u, under restraints that keep the channel whole, its back bonds free of anions, the anions apart and the film unpolarised. Then r²SCAN relaxed it for up to about eight steps at one k-point, with the channel's inner planes held, and lined up the two sides by the potentials at their atoms. The insulator's edges are medians over 6 cells of the glass alone, which PET-MAD quenched and r²SCAN relaxed. They are from PBE0 with 1/ε∞ of exact exchange, in one snapshot of PET-MAD's zero-point and 300 K vibrations. The channel's edges are HSE06's at r²SCAN's lattice, with the valence edge raised as spin–orbit coupling raises r²SCAN's. The code is our DFT code, but for the channel's lattice and spin–orbit shift and the glass's ε∞, which are VASP's.", "check_against_measurements": {"summary": "This method failed its check, against internal photoemission from one group on 12 channels and photoemission from seven groups on silicon. Between channels, a change in the insulator's conduction edge over the channel's valence edge was 0.68 eV off (root mean square), where 0.5 was allowed and predicting no change gives 0.70. A change of insulator was 0.69 eV off for electrons, against 0.64, and 0.87 for holes, against 0.92. Without silica, both were about twice as far off as predicting no change. Against internal photoemission, the conduction edges of insulators other than silica lay 0.5 eV too low on silicon, on average, and 0.5 eV too high on germanium. Barriers for holes were 0.7 eV too high on average, and Al₂O₃'s and HfO₂'s on silicon 0.9 to 2.3 eV too high. Nine of the alloy channels weren't compared, SiGe among them. The channel's gap, which the barrier for electrons subtracts, is unchecked, as are the density, the permittivity and the bonds.", "properties": {}}, "caveats": ["The potential feels no long-range field, and it sets where the ions near the interface end up, and so the interface's dipole. Melting eight pairs again in r²SCAN moved their mean barriers by up to 0.7 eV, and the standard errors leave that out.", "A stack has a gap if r²SCAN gives it over 0.3 eV at its one k-point. The others are averaged in, and the mean is unsound if they are the majority.", "By our own rule, a cell is partly crystallised if its cations' strongest Bragg peak is over half a perfect crystal's. Glassy ones have 0.15 to 0.4 of it, and some lie between.", "The hybrid's gaps of these glasses can miss those of real films by about 2 eV either way. Silica's is 9.9 eV against a measured 8.9 (Afanas'ev and Stesmans, 2000)."], "this_stack": {"electron_barrier_ev": 3.223, "hole_barrier_ev": 4.538, "r2scan_gap_at_one_k_point_ev": 1.939}, "mean_of_all_stacks": {"electron_barrier_ev": 3.291, "hole_barrier_ev": 4.475, "percent_with_a_gap": 90.0}, "partly_crystallised": false, "strongest_bragg_peak_of_the_cations": 0.223, "mean_atom_of_the_channel_faces": {"bonds_to_insulator_anions": 2.0, "bonds_to_insulator_cations": 0.0, "bonds_along_the_face": 0.0, "share_with_under_four_bonds": 0.062}, "largest_force_left_ev_angstrom": 0.033, "quench_ps": 13.8, "structure_from_learned_potential": {"lattice_angstrom": [[11.771, 0.0, 0.0], [0.0, 11.771, 0.0], [0.0, 0.0, 34.633]], "sites_fractional": [["Al", 0.9976, 0.9574, 0.4244], ["In", 0.2287, 0.2557, 0.4167], ["Al", 0.0049, 0.5353, 0.4229], ["In", 0.2498, 0.7296, 0.4151], ["Al", 0.5316, 0.0347, 0.439], ["In", 0.775, 0.2305, 0.4248], ["Al", 0.4799, 0.4693, 0.4286], ["In", 0.7634, 0.7587, 0.4284], ["As", 0.0939, 0.3863, 0.3792], ["As", 0.3899, 0.1268, 0.3871], ["As", 0.1223, 0.8688, 0.3773], ["As", 0.3903, 0.6045, 0.3786], ["As", 0.6209, 0.3612, 0.3873], ["As", 0.8881, 0.0977, 0.3795], ["As", 0.6088, 0.8827, 0.391], ["As", 0.8762, 0.6336, 0.3791], ["Al", 0.9915, 0.2427, 0.3396], ["In", 0.2578, 0.0058, 0.3403], ["Al", 0.9987, 0.7506, 0.3378], ["In", 0.2442, 0.495, 0.3377], ["Al", 0.5007, 0.2477, 0.3417], ["In", 0.7386, 0.9908, 0.3399], ["Al", 0.499, 0.75, 0.3425], ["In", 0.7425, 0.4936, 0.3411], ["As", 0.1142, 0.125, 0.2974], ["As", 0.3858, 0.375, 0.2974], ["As", 0.1142, 0.625, 0.2974], ["As", 0.3858, 0.875, 0.2974], ["As", 0.6142, 0.125, 0.2974], ["As", 0.8858, 0.375, 0.2974], ["As", 0.6142, 0.625, 0.2974], ["As", 0.8858, 0.875, 0.2974], ["Al", 0.0, 0.0, 0.2549], ["In", 0.25, 0.25, 0.2549], ["Al", 0.0, 0.5, 0.2549], ["In", 0.25, 0.75, 0.2549], ["Al", 0.5, 0.0, 0.2549], ["In", 0.75, 0.25, 0.2549], ["Al", 0.5, 0.5, 0.2549], ["In", 0.75, 0.75, 0.2549], ["As", 0.1142, 0.375, 0.2124], ["As", 0.3858, 0.125, 0.2124], ["As", 0.1142, 0.875, 0.2124], ["As", 0.3858, 0.625, 0.2124], ["As", 0.6142, 0.375, 0.2124], ["As", 0.8858, 0.125, 0.2124], ["As", 0.6142, 0.875, 0.2124], ["As", 0.8858, 0.625, 0.2124], ["Al", 0.0, 0.25, 0.1699], ["In", 0.25, 0.0, 0.1699], ["Al", 0.0, 0.75, 0.1699], ["In", 0.25, 0.5, 0.1699], ["Al", 0.5, 0.25, 0.1699], ["In", 0.75, 0.0, 0.1699], ["Al", 0.5, 0.75, 0.1699], ["In", 0.75, 0.5, 0.1699], ["As", 0.1142, 0.125, 0.1275], ["As", 0.3858, 0.375, 0.1275], ["As", 0.1142, 0.625, 0.1275], ["As", 0.3858, 0.875, 0.1275], ["As", 0.6142, 0.125, 0.1275], ["As", 0.8858, 0.375, 0.1275], ["As", 0.6142, 0.625, 0.1275], ["As", 0.8858, 0.875, 0.1275], ["Al", 0.9943, 0.0106, 0.0854], ["In", 0.2527, 0.245, 0.0848], ["Al", 0.998, 0.5021, 0.0814], ["In", 0.2507, 0.7469, 0.0864], ["Al", 0.4994, 0.0035, 0.0866], ["In", 0.7501, 0.255, 0.0856], ["Al", 0.5007, 0.5001, 0.0881], ["In", 0.7514, 0.7527, 0.083], ["As", 0.1257, 0.3686, 0.0395], ["As", 0.3997, 0.13, 0.041], ["As", 0.1228, 0.8871, 0.0485], ["As", 0.3908, 0.6215, 0.0473], ["As", 0.6197, 0.3903, 0.0452], ["As", 0.8938, 0.1469, 0.0424], ["As", 0.6116, 0.888, 0.0436], ["As", 0.8864, 0.6332, 0.0373], ["Al", 0.0336, 0.2459, 0.9894], ["In", 0.2789, 0.9782, 0.0049], ["Al", 0.0229, 0.7671, 0.0017], ["In", 0.2989, 0.4644, 0.0045], ["Al", 0.5267, 0.2616, 0.0014], ["In", 0.735, 0.0353, 0.0063], ["Al", 0.4929, 0.7545, 0.0043], ["In", 0.7001, 0.5559, 0.0009], ["O", 0.6263, 0.1702, 0.9773], ["O", 0.3106, 0.2774, 0.6055], ["O", 0.0865, 0.6562, 0.4413], ["O", 0.2931, 0.0134, 0.6681], ["O", 0.8676, 0.2729, 0.8543], ["O", 0.0397, 0.3383, 0.9505], ["O", 0.2866, 0.5408, 0.9535], ["O", 0.437, 0.8524, 0.9079], ["O", 0.4093, 0.19, 0.8314], ["O", 0.6828, 0.4723, 0.9499], ["Si", 0.5769, 0.3733, 0.5965], ["O", 0.3252, 0.7979, 0.4617], ["O", 0.2771, 0.3647, 0.8247], ["O", 0.529, 0.3789, 0.5519], ["O", 0.2526, 0.9847, 0.5009], ["O", 0.5582, 0.8474, 0.5574], ["O", 0.6951, 0.2881, 0.5048], ["O", 0.5092, 0.0179, 0.6955], ["O", 0.3143, 0.3513, 0.6815], ["O", 0.9695, 0.6309, 0.6597], ["Si", 0.3774, 0.2651, 0.9346], ["Si", 0.5316, 0.9399, 0.7336], ["O", 0.8744, 0.8478, 0.8859], ["Si", 0.7042, 0.4834, 0.7096], ["O", 0.1118, 0.1398, 0.7827], ["O", 0.8853, 0.4416, 0.6289], ["Sc", 0.9632, 0.3469, 0.5797], ["Si", 0.5585, 0.9097, 0.8949], ["O", 0.2875, 0.9532, 0.8054], ["Sc", 0.1624, 0.0462, 0.8235], ["O", 0.1651, 0.8333, 0.6723], ["Si", 0.6064, 0.3897, 0.5132], ["Si", 0.7745, 0.7536, 0.8849], ["Si", 0.9209, 0.3228, 0.7063], ["O", 0.3088, 0.3981, 0.5172], ["Si", 0.901, 0.1132, 0.5428], ["Si", 0.9705, 0.5229, 0.504], ["O", 0.0951, 0.4721, 0.6246], ["O", 0.7882, 0.659, 0.9188], ["O", 0.2936, 0.6625, 0.706], ["Si", 0.2625, 0.7376, 0.6674], ["O", 0.5066, 0.3746, 0.4796], ["O", 0.9212, 0.831, 0.6193], ["Si", 0.1853, 0.6278, 0.9454], ["Si", 0.0162, 0.4385, 0.9189], ["O", 0.6136, 0.2467, 0.604], ["Si", 0.3988, 0.0897, 0.6836], ["O", 0.0054, 0.4292, 0.6948], ["O", 0.3822, 0.3384, 0.7556], ["Sc", 0.1717, 0.0972, 0.9208], ["O", 0.7939, 0.0871, 0.5145], ["O", 0.8959, 0.0408, 0.6385], ["Si", 0.332, 0.6471, 0.7502], ["O", 0.0182, 0.1479, 0.5202], ["O", 0.7874, 0.6862, 0.8437], ["O", 0.5423, 0.5864, 0.4494], ["O", 0.0772, 0.0492, 0.6811], ["O", 0.4086, 0.8843, 0.7426], ["O", 0.1097, 0.5006, 0.5037], ["O", 0.6993, 0.6201, 0.7224], ["Si", 0.9935, 0.4956, 0.6552], ["O", 0.6985, 0.7206, 0.4804], ["Si", 0.9335, 0.9648, 0.8719], ["Si", 0.1909, 0.443, 0.5351], ["O", 0.9475, 0.8361, 0.4519], ["O", 0.1318, 0.8027, 0.4989], ["O", 0.6785, 0.1828, 0.8269], ["O", 0.0405, 0.3951, 0.8753], ["O", 0.9769, 0.8802, 0.9739], ["Si", 0.4615, 0.7499, 0.5516], ["Si", 0.181, 0.9623, 0.69], ["O", 0.4399, 0.187, 0.6532], ["O", 0.8712, 0.2175, 0.5711], ["O", 0.0861, 0.5571, 0.9229], ["Si", 0.6745, 0.1492, 0.5049], ["O", 0.7064, 0.4982, 0.8734], ["O", 0.338, 0.1574, 0.7194], ["O", 0.6029, 0.9951, 0.9301], ["O", 0.9332, 0.9963, 0.5658], ["O", 0.0387, 0.6619, 0.5904], ["O", 0.6759, 0.5517, 0.7983], ["O", 0.8317, 0.045, 0.9572], ["Sc", 0.5424, 0.0936, 0.8166], ["O", 0.2215, 0.5404, 0.5671], ["Si", 0.3834, 0.3119, 0.643], ["O", 0.9088, 0.2406, 0.4617], ["Si", 0.953, 0.372, 0.8399], ["O", 0.2647, 0.2008, 0.9501], ["O", 0.3482, 0.3261, 0.8941], ["Si", 0.6088, 0.1333, 0.9309], ["Si", 0.3498, 0.4215, 0.7907], ["O", 0.5983, 0.4406, 0.7367], ["O", 0.3777, 0.7982, 0.653], ["O", 0.6507, 0.8096, 0.8898], ["O", 0.9212, 0.4614, 0.5417], ["O", 0.2245, 0.6486, 0.6346], ["O", 0.4549, 0.0082, 0.4799], ["Si", 0.2653, 0.8457, 0.4997], ["Si", 0.9983, 0.1241, 0.6513], ["O", 0.3456, 0.3917, 0.4398], ["O", 0.5227, 0.0049, 0.6088], ["O", 0.738, 0.941, 0.5938], ["O", 0.6008, 0.8099, 0.6311], ["Si", 0.4892, 0.7335, 0.6367], ["O", 0.052, 0.0626, 0.4514], ["O", 0.8092, 0.6402, 0.6102], ["O", 0.3796, 0.8281, 0.9808], ["Si", 0.0723, 0.2609, 0.7692], ["Si", 0.3582, 0.0747, 0.5043], ["Si", 0.6064, 0.9057, 0.597], ["Si", 0.3297, 0.8388, 0.9357], ["Si", 0.5832, 0.6923, 0.7144], ["O", 0.127, 0.3366, 0.5563], ["O", 0.8781, 0.4823, 0.8259], ["O", 0.9564, 0.6632, 0.5037], ["Si", 0.2908, 0.8864, 0.766], ["O", 0.0744, 0.1744, 0.6157], ["Si", 0.5657, 0.5178, 0.7744], ["Si", 0.1494, 0.5862, 0.6028], ["O", 0.0555, 0.1039, 0.9712], ["O", 0.9313, 0.232, 0.6713], ["O", 0.8826, 0.4623, 0.9208], ["O", 0.4536, 0.6845, 0.5942], ["O", 0.4896, 0.6336, 0.7503], ["O", 0.701, 0.1903, 0.9027], ["Sc", 0.4956, 0.1435, 0.5831], ["O", 0.2903, 0.5323, 0.7705], ["O", 0.0324, 0.9568, 0.8409], ["O", 0.2433, 0.7387, 0.9232], ["Si", 0.2973, 0.288, 0.7235], ["Si", 0.7649, 0.516, 0.6236], ["O", 0.6474, 0.1192, 0.458], ["Si", 0.9597, 0.0042, 0.9561], ["O", 0.4777, 0.4051, 0.6287], ["O", 0.4739, 0.4698, 0.8041], ["O", 0.6974, 0.4987, 0.6635], ["O", 0.6038, 0.824, 0.7214], ["O", 0.2566, 0.959, 0.9417], ["O", 0.6647, 0.5107, 0.5069], ["Si", 0.6044, 0.6257, 0.4888], ["O", 0.3383, 0.8018, 0.5379], ["O", 0.0078, 0.01, 0.9109], ["Si", 0.3154, 0.2593, 0.8539], ["O", 0.6809, 0.4643, 0.5925], ["O", 0.9287, 0.4845, 0.4616], ["O", 0.4797, 0.1779, 0.924], ["O", 0.0381, 0.3427, 0.8047], ["O", 0.3564, 0.2002, 0.4815], ["Si", 0.0269, 0.1819, 0.4735], ["Si", 0.0304, 0.7427, 0.4752], ["O", 0.1255, 0.6786, 0.9838], ["Si", 0.7687, 0.1772, 0.8607], ["O", 0.3431, 0.1159, 0.5495], ["O", 0.2803, 0.7489, 0.7751], ["O", 0.4247, 0.3372, 0.9727], ["O", 0.8358, 0.056, 0.8628], ["O", 0.5256, 0.654, 0.674], ["Si", 0.9336, 0.6973, 0.6188], ["Sc", 0.1997, 0.1932, 0.5767], ["O", 0.507, 0.6619, 0.5198], ["O", 0.5803, 0.01, 0.7682], ["O", 0.1706, 0.3105, 0.7398], ["O", 0.5732, 0.1205, 0.5331], ["O", 0.5423, 0.9811, 0.8569], ["Si", 0.3718, 0.336, 0.4824], ["O", 0.8025, 0.39, 0.7156], ["O", 0.1962, 0.9374, 0.7358], ["Si", 0.7632, 0.5532, 0.8351], ["O", 0.2135, 0.164, 0.867], ["Si", 0.8699, 0.9518, 0.6044], ["Si", 0.76, 0.5215, 0.9165], ["O", 0.1381, 0.2601, 0.4675], ["O", 0.9561, 0.2565, 0.7441], ["O", 0.599, 0.6836, 0.9834]]}, "structure_after_r2scan": {"lattice_angstrom": [[11.771, 0.0, 0.0], [0.0, 11.771, 0.0], [0.0, 0.0, 34.633]], "sites_fractional": [["Al", 0.9998, 0.9566, 0.4235], ["In", 0.2245, 0.2494, 0.4162], ["Al", 0.0023, 0.5325, 0.422], ["In", 0.2484, 0.7248, 0.4157], ["Al", 0.5267, 0.0296, 0.4377], ["In", 0.7763, 0.2276, 0.4255], ["Al", 0.4761, 0.4622, 0.4266], ["In", 0.7562, 0.7519, 0.4289], ["As", 0.0918, 0.3827, 0.3791], ["As", 0.3892, 0.1254, 0.387], ["As", 0.1236, 0.865, 0.3772], ["As", 0.3887, 0.6018, 0.3786], ["As", 0.6218, 0.3561, 0.3875], ["As", 0.8872, 0.0956, 0.3793], ["As", 0.605, 0.877, 0.3909], ["As", 0.8739, 0.6339, 0.3791], ["Al", 0.9898, 0.2408, 0.3393], ["In", 0.2567, 0.0042, 0.3403], ["Al", 0.998, 0.7494, 0.3376], ["In", 0.2419, 0.4926, 0.3376], ["Al", 0.5004, 0.2466, 0.3413], ["In", 0.7362, 0.9879, 0.3401], ["Al", 0.4972, 0.7472, 0.3421], ["In", 0.7413, 0.492, 0.3412], ["As", 0.1142, 0.125, 0.2974], ["As", 0.3858, 0.375, 0.2974], ["As", 0.1142, 0.625, 0.2974], ["As", 0.3858, 0.875, 0.2974], ["As", 0.6142, 0.125, 0.2974], ["As", 0.8858, 0.375, 0.2974], ["As", 0.6142, 0.625, 0.2974], ["As", 0.8858, 0.875, 0.2974], ["Al", 0.0, 0.0, 0.2549], ["In", 0.25, 0.25, 0.2549], ["Al", 0.0, 0.5, 0.2549], ["In", 0.25, 0.75, 0.2549], ["Al", 0.5, 0.0, 0.2549], ["In", 0.75, 0.25, 0.2549], ["Al", 0.5, 0.5, 0.2549], ["In", 0.75, 0.75, 0.2549], ["As", 0.1142, 0.375, 0.2124], ["As", 0.3858, 0.125, 0.2124], ["As", 0.1142, 0.875, 0.2124], ["As", 0.3858, 0.625, 0.2124], ["As", 0.6142, 0.375, 0.2124], ["As", 0.8858, 0.125, 0.2124], ["As", 0.6142, 0.875, 0.2124], ["As", 0.8858, 0.625, 0.2124], ["Al", 0.0, 0.25, 0.1699], ["In", 0.25, 0.0, 0.1699], ["Al", 0.0, 0.75, 0.1699], ["In", 0.25, 0.5, 0.1699], ["Al", 0.5, 0.25, 0.1699], ["In", 0.75, 0.0, 0.1699], ["Al", 0.5, 0.75, 0.1699], ["In", 0.75, 0.5, 0.1699], ["As", 0.1142, 0.125, 0.1275], ["As", 0.3858, 0.375, 0.1275], ["As", 0.1142, 0.625, 0.1275], ["As", 0.3858, 0.875, 0.1275], ["As", 0.6142, 0.125, 0.1275], ["As", 0.8858, 0.375, 0.1275], ["As", 0.6142, 0.625, 0.1275], ["As", 0.8858, 0.875, 0.1275], ["Al", 0.9971, 0.0078, 0.0845], ["In", 0.252, 0.2453, 0.0842], ["Al", 0.9984, 0.5006, 0.0812], ["In", 0.2513, 0.7464, 0.0866], ["Al", 0.5012, 0.0011, 0.0861], ["In", 0.7508, 0.254, 0.0854], ["Al", 0.5019, 0.4983, 0.0875], ["In", 0.7524, 0.7506, 0.083], ["As", 0.1209, 0.3644, 0.0378], ["As", 0.3992, 0.127, 0.0407], ["As", 0.1229, 0.8821, 0.0465], ["As", 0.3895, 0.6196, 0.0469], ["As", 0.619, 0.3861, 0.0439], ["As", 0.8935, 0.1444, 0.0412], ["As", 0.6102, 0.8826, 0.0425], ["As", 0.8859, 0.6304, 0.0366], ["Al", 0.0278, 0.2406, 0.9876], ["In", 0.2783, 0.9766, 0.0034], ["Al", 0.0216, 0.7614, 0.0002], ["In", 0.2963, 0.4618, 0.0045], ["Al", 0.5244, 0.2563, 0.0003], ["In", 0.7323, 0.032, 0.0056], ["Al", 0.491, 0.7485, 0.0029], ["In", 0.7001, 0.5522, 0.9999], ["O", 0.6226, 0.1647, 0.9754], ["O", 0.2802, 0.2869, 0.6049], ["O", 0.0844, 0.653, 0.4407], ["O", 0.2824, 0.0009, 0.6661], ["O", 0.8573, 0.2649, 0.8502], ["O", 0.036, 0.3287, 0.9474], ["O", 0.2895, 0.5387, 0.9534], ["O", 0.4351, 0.8406, 0.9069], ["O", 0.4006, 0.1884, 0.8304], ["O", 0.6834, 0.4678, 0.9488], ["Si", 0.5711, 0.3603, 0.5958], ["O", 0.3249, 0.795, 0.4619], ["O", 0.2657, 0.3604, 0.8246], ["O", 0.5282, 0.351, 0.5506], ["O", 0.2535, 0.9767, 0.5043], ["O", 0.5519, 0.8312, 0.5568], ["O", 0.6947, 0.273, 0.5023], ["O", 0.501, 0.0133, 0.6916], ["O", 0.3088, 0.3447, 0.6804], ["O", 0.9582, 0.6188, 0.6579], ["Si", 0.3739, 0.2584, 0.9338], ["Si", 0.5188, 0.9325, 0.7296], ["O", 0.8745, 0.8383, 0.8819], ["Si", 0.6924, 0.4737, 0.7077], ["O", 0.1002, 0.1308, 0.7815], ["O", 0.8717, 0.4311, 0.6267], ["Sc", 0.9551, 0.34, 0.5767], ["Si", 0.5521, 0.9045, 0.8932], ["O", 0.2896, 0.9548, 0.8003], ["Sc", 0.1627, 0.0418, 0.8215], ["O", 0.1555, 0.8216, 0.67], ["Si", 0.6037, 0.372, 0.5118], ["Si", 0.7703, 0.7486, 0.8816], ["Si", 0.9073, 0.31, 0.7037], ["O", 0.3049, 0.3932, 0.516], ["Si", 0.9041, 0.0992, 0.5396], ["Si", 0.9658, 0.5202, 0.5026], ["O", 0.0813, 0.4579, 0.6225], ["O", 0.7813, 0.6559, 0.916], ["O", 0.2842, 0.655, 0.7053], ["Si", 0.2529, 0.7254, 0.6658], ["O", 0.5035, 0.3606, 0.4787], ["O", 0.9165, 0.8204, 0.618], ["Si", 0.1843, 0.6193, 0.9434], ["Si", 0.0146, 0.43, 0.9159], ["O", 0.6151, 0.2381, 0.6066], ["Si", 0.3875, 0.0807, 0.6795], ["O", 0.9908, 0.4178, 0.6929], ["O", 0.3657, 0.3289, 0.755], ["Sc", 0.1665, 0.09, 0.9198], ["O", 0.801, 0.0719, 0.5096], ["O", 0.8858, 0.0313, 0.6354], ["Si", 0.3229, 0.6407, 0.7495], ["O", 0.0245, 0.13, 0.5183], ["O", 0.7784, 0.6785, 0.8408], ["O", 0.5417, 0.5739, 0.4491], ["O", 0.0663, 0.0374, 0.6784], ["O", 0.3942, 0.8759, 0.7352], ["O", 0.1049, 0.4973, 0.5025], ["O", 0.6891, 0.6104, 0.7213], ["Si", 0.9798, 0.4834, 0.6532], ["O", 0.6965, 0.7059, 0.4811], ["Si", 0.9334, 0.9572, 0.8699], ["Si", 0.1844, 0.4342, 0.5332], ["O", 0.9495, 0.8371, 0.4519], ["O", 0.1306, 0.7965, 0.4989], ["O", 0.6699, 0.1661, 0.8249], ["O", 0.0317, 0.384, 0.8721], ["O", 0.9746, 0.8744, 0.9726], ["Si", 0.4564, 0.7331, 0.551], ["Si", 0.1696, 0.9506, 0.6876], ["O", 0.418, 0.1752, 0.6464], ["O", 0.8699, 0.206, 0.5661], ["O", 0.0931, 0.5431, 0.9193], ["Si", 0.6793, 0.1329, 0.5025], ["O", 0.7033, 0.4903, 0.8723], ["O", 0.3314, 0.1498, 0.7158], ["O", 0.5954, 0.9895, 0.9283], ["O", 0.9294, 0.9826, 0.5637], ["O", 0.0312, 0.6499, 0.5891], ["O", 0.6659, 0.5402, 0.797], ["O", 0.8263, 0.0361, 0.9558], ["Sc", 0.5287, 0.0856, 0.8145], ["O", 0.2141, 0.5276, 0.5667], ["Si", 0.3663, 0.3053, 0.6398], ["O", 0.9115, 0.2339, 0.4625], ["Si", 0.9441, 0.3636, 0.8366], ["O", 0.2641, 0.1889, 0.9492], ["O", 0.339, 0.3212, 0.8939], ["Si", 0.6049, 0.1275, 0.929], ["Si", 0.3376, 0.4144, 0.7899], ["O", 0.586, 0.4321, 0.7349], ["O", 0.3674, 0.7845, 0.6501], ["O", 0.6493, 0.8105, 0.8858], ["O", 0.9154, 0.4586, 0.5403], ["O", 0.213, 0.6314, 0.6349], ["O", 0.4527, 0.0047, 0.4796], ["Si", 0.2641, 0.8378, 0.5004], ["Si", 0.989, 0.1133, 0.6484], ["O", 0.3429, 0.3855, 0.4388], ["O", 0.5214, 0.9918, 0.608], ["O", 0.7329, 0.9239, 0.5915], ["O", 0.5928, 0.7955, 0.6305], ["Si", 0.4807, 0.7193, 0.6356], ["O", 0.0638, 0.0651, 0.4473], ["O", 0.8003, 0.6315, 0.6079], ["O", 0.376, 0.8217, 0.9796], ["Si", 0.0596, 0.2499, 0.7661], ["Si", 0.3571, 0.0692, 0.5048], ["Si", 0.6014, 0.8899, 0.5959], ["Si", 0.3266, 0.8311, 0.9346], ["Si", 0.5736, 0.6835, 0.7134], ["O", 0.1165, 0.327, 0.5525], ["O", 0.8705, 0.4751, 0.823], ["O", 0.9526, 0.6604, 0.5023], ["Si", 0.2833, 0.8808, 0.7624], ["O", 0.0665, 0.1612, 0.613], ["Si", 0.5554, 0.5083, 0.773], ["Si", 0.1398, 0.5718, 0.602], ["O", 0.0507, 0.0981, 0.9694], ["O", 0.9221, 0.2213, 0.6683], ["O", 0.8836, 0.464, 0.9189], ["O", 0.4485, 0.6668, 0.5934], ["O", 0.4803, 0.6261, 0.7496], ["O", 0.6992, 0.1797, 0.9004], ["Sc", 0.5059, 0.1311, 0.5815], ["O", 0.2803, 0.5264, 0.7698], ["O", 0.0366, 0.9506, 0.8403], ["O", 0.2402, 0.7315, 0.9214], ["Si", 0.2866, 0.2786, 0.7213], ["Si", 0.7536, 0.5086, 0.6215], ["O", 0.6476, 0.1072, 0.456], ["Si", 0.955, 0.9977, 0.9548], ["O", 0.4662, 0.392, 0.6253], ["O", 0.4635, 0.4597, 0.8025], ["O", 0.687, 0.4934, 0.6617], ["O", 0.5932, 0.816, 0.7193], ["O", 0.2543, 0.9518, 0.9392], ["O", 0.6598, 0.4946, 0.5073], ["Si", 0.6021, 0.6107, 0.4888], ["O", 0.3336, 0.7863, 0.5381], ["O", 0.0023, 0.0026, 0.9096], ["Si", 0.3064, 0.2556, 0.8537], ["O", 0.6674, 0.4586, 0.5909], ["O", 0.9239, 0.4813, 0.4602], ["O", 0.4778, 0.1757, 0.9211], ["O", 0.0275, 0.3358, 0.8007], ["O", 0.35, 0.1933, 0.4816], ["Si", 0.0318, 0.1772, 0.4727], ["Si", 0.0286, 0.7402, 0.4744], ["O", 0.1179, 0.6687, 0.9808], ["Si", 0.7631, 0.1656, 0.8579], ["O", 0.3485, 0.1145, 0.55], ["O", 0.2752, 0.7451, 0.7741], ["O", 0.4212, 0.33, 0.9717], ["O", 0.8354, 0.0472, 0.8596], ["O", 0.514, 0.6423, 0.6737], ["Si", 0.9255, 0.6864, 0.617], ["Sc", 0.192, 0.1853, 0.5744], ["O", 0.5024, 0.6459, 0.5192], ["O", 0.5606, 0.001, 0.7656], ["O", 0.1571, 0.2956, 0.7357], ["O", 0.586, 0.0998, 0.5331], ["O", 0.5272, 0.9765, 0.8558], ["Si", 0.3675, 0.3289, 0.4814], ["O", 0.7879, 0.3766, 0.7126], ["O", 0.1826, 0.9275, 0.7337], ["Si", 0.7556, 0.5448, 0.8332], ["O", 0.2063, 0.1586, 0.8659], ["Si", 0.864, 0.9393, 0.602], ["Si", 0.7583, 0.5176, 0.9149], ["O", 0.1388, 0.2614, 0.4683], ["O", 0.9427, 0.2431, 0.7415], ["O", 0.5974, 0.678, 0.9818]]}, "definitions": "The barrier for holes is the channel's valence edge less the insulator's, and that for electrons is the insulator's conduction edge less the channel's. By our own rule, the glass's valence edge passes over one filled level for every 20 anions, which in oxides usually puts it 0.2 to 0.7 eV under the highest, and with nitrogen can put it further. Its conduction edge passes over up to as many empty levels that are spread over fewer than ten atoms.", "run_times": ["r²SCAN and HSE06 on the channel's crystal in our DFT code (8 atoms): 322 s on 16 vCPUs (Intel Xeon).", "melt, quench and vibrations of the glass with PET-MAD, 6 runs (115 atoms): 929 to 3,135 s each on 4 vCPUs (AMD EPYC, Intel Xeon).", "r²SCAN relaxation of the glass in our DFT code, 6 runs (115 atoms): 183 to 496 s each on 16 vCPUs (AMD EPYC, Intel Xeon).", "levels of the glass in our DFT code, once with HSE06 and twice with dielectric-dependent PBE0, 6 runs (115 atoms): 244 to 432 s each on 16 vCPUs (AMD EPYC, Intel Xeon).", "melt and quench of the insulator on the channel with PET-MAD, 10 runs (262 atoms): 617 to 1,680 s each on 16 vCPUs (AMD EPYC, Intel Xeon).", "r²SCAN relaxation of the stack in our DFT code, 10 runs (262 atoms): 230 to 549 s each on 16 vCPUs (AMD EPYC, Intel Xeon)."]}